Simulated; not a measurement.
{"material": "amorphous Fe₇₄Sn₂₆", "nominal_atomic_percent": {"Fe": 74.0, "Sn": 26.0}, "how_its_cells_were_made": "The learned potential PET-OMat-S 1.0 cooled 4 melts of about 100 atoms (starting temperature 1200 to 1500 K) at 9.7 to 35 K/ps, with its pressure corrected to DFT's, to 45% of their starting temperature, and then to 300 K in a few ps. VASP, in r²SCAN at one k-point, with collinear spin from a ferromagnetic start, then relaxed each glass's atoms and volume at 0 K. So fast a quench leaves more disorder than a real glass has, and the composition may really crystallise or unmix.", "cell": "Number 3 of 4. One cell's values scatter about the glass's.", "atoms_in_the_cell": {"Fe": 74, "Sn": 26}, "structure": {"method": "A learned potential's quench, relaxed in r²SCAN by VASP.", "cubic_cell_side_angstrom": 11.423, "positions_angstrom": {"Fe": [[7.59, 10.42, 2.34], [10.41, 3.99, 0.08], [3.91, 9.06, 0.95], [9.81, 5.63, 4.92], [2.46, 7.56, 5.33], [8.12, 10.1, 7.02], [0.31, 0.11, 3.01], [10.91, 2.3, 9.34], [8.78, 0.47, 8.89], [0.9, 5.41, 5.69], [4.65, 5.82, 3.71], [3.62, 4.26, 11.36], [6.65, 8.06, 7.22], [5.69, 10.24, 6.39], [10.69, 6.18, 7.23], [1.29, 9.38, 4.17], [3.57, 10.38, 10.34], [7.82, 3.81, 0.46], [1.47, 9.57, 6.63], [2.47, 2.08, 3.53], [2.55, 4.77, 3.92], [5.07, 7.95, 5.23], [5.46, 2.75, 0.72], [3.96, 3.7, 2.35], [6.4, 9.05, 0.13], [8.01, 11.02, 11.25], [9.1, 7.72, 3.65], [5.4, 6.18, 8.24], [1.63, 8.72, 1.67], [3.47, 8.19, 3.26], [9.0, 1.16, 6.43], [1.75, 3.96, 1.48], [9.26, 0.49, 3.43], [9.63, 2.49, 2.09], [8.98, 7.8, 6.14], [10.77, 8.84, 7.6], [4.07, 1.48, 10.12], [9.47, 6.34, 10.85], [9.99, 11.25, 1.19], [6.94, 7.64, 9.68], [1.19, 4.62, 8.13], [8.41, 5.19, 7.04], [1.61, 10.71, 0.31], [5.31, 10.19, 3.63], [1.72, 0.22, 5.23], [4.41, 3.24, 4.74], [11.25, 7.17, 0.98], [10.82, 9.23, 2.64], [1.77, 0.75, 9.78], [11.32, 9.16, 11.18], [10.17, 4.64, 9.15], [2.98, 6.04, 9.11], [8.97, 2.77, 4.47], [2.17, 8.02, 10.73], [11.31, 7.34, 9.41], [6.77, 0.91, 7.45], [11.09, 1.48, 4.96], [4.86, 1.43, 2.97], [4.21, 0.85, 5.21], [3.51, 9.86, 5.29], [9.25, 1.81, 11.09], [1.75, 3.13, 10.14], [11.35, 7.78, 5.5], [8.45, 2.82, 8.22], [1.45, 7.25, 7.57], [1.42, 9.68, 9.15], [7.26, 6.55, 0.46], [3.08, 1.71, 0.85], [5.48, 5.24, 1.38], [3.07, 6.26, 1.61], [8.9, 7.07, 8.45], [10.87, 11.35, 10.19], [7.31, 9.17, 4.78], [7.57, 1.39, 1.56]], "Sn": [[3.44, 0.14, 7.68], [4.06, 3.66, 8.72], [6.92, 0.61, 4.68], [3.85, 8.43, 7.79], [3.65, 5.51, 6.3], [10.5, 3.52, 6.7], [6.39, 3.43, 6.54], [6.14, 10.26, 9.14], [0.01, 0.23, 7.56], [2.11, 2.74, 6.17], [7.42, 5.0, 9.56], [7.11, 6.25, 5.05], [10.14, 10.12, 5.12], [6.09, 7.83, 2.55], [6.76, 1.92, 10.06], [0.85, 6.75, 3.29], [2.91, 10.93, 2.77], [6.67, 3.56, 3.12], [8.93, 8.56, 1.01], [1.08, 5.53, 10.84], [5.35, 11.39, 0.78], [9.14, 9.35, 9.55], [0.11, 3.66, 3.58], [9.23, 5.41, 2.14], [4.7, 6.94, 10.87], [0.41, 1.71, 0.63]]}}, "density": {"method": "The volume that VASP's r²SCAN gave after the learned potential's quench.", "known_error": "Against 31 measured amorphous metals it was 3% high on average, and its root-mean-square error in a change was 9%.", "g_per_cm3": 8.04}}